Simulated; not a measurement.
{"formula": "AcCl3", "space_group": "P6_3/m", "property": "point defect", "of": {"defect": "O on Cl's site"}, "method": {"name": "DD-RSH-CAM supercell at one k-point, with the atoms held where r²SCAN+rVV10 left them after a search in PBEsol, and corrected for its size", "program": "VASP 6.6.1, with our DFT code for the band gap and the permittivities, and pydefect 0.10.1 for the correction", "known_error": "Four deep acceptors' levels were 0.4 to 1.2 eV deeper than measured."}, "notes": ["Charges from +3 to −1 were calculated, in a supercell of 48 atoms whose images lie 11.9 Å apart. There, at one mean-value k-point, away from Γ, VASP relaxed 15 defect structures with PBEsol, and then, with r²SCAN+rVV10, the best at each charge that the defect held. A relaxation stops, often at its first step in the second functional, once it is predicted to gain under 4 meV more in the first or 8 meV in the second, and that gain is counted. One that runs out of steps may have up to 50 meV left. The size correction (after Kumagai and Oba) uses a static permittivity of 7.0 to 9.3 by axis.", "VASP then ran DD-RSH-CAM on four of the defect's structures and on the perfect cell, with the atoms held. Those are the states that were stable in r²SCAN or might become so, and the hybrid hasn't tested any other charge. The valence-band top is the perfect cell's highest level, moved by r²SCAN's step from its k-point to the true top, and the gap of 8.0 eV is DD-RSH-CAM's by our DFT code. These values leave out spin–orbit coupling, which narrows the ground state's gap by 0.05 eV. DD-RSH-CAM's share of exact exchange falls from 100% at short range to 31% at long range, which is the inverse of the crystal's electronic permittivity, and is half way between at 0.4 Å.", "The remaining notes are on the crystal's structure and ground state.", "The gap of a halide in r²SCAN+rVV10 is typically 25 to 35% too narrow, by our tests."], "caution": "Some of these results are doubtful; see the notes after them.", "structure": {"cell": {"a": 7.615, "c": 4.553}, "sites": [["Ac", "2c", "1/3", "2/3", 0.25], ["Cl", "6h", 0.3861, 0.0867, 0.25]], "relaxed_in": "r²SCAN+rVV10", "starting_structure": "a measured one from the Crystallography Open Database"}, "values": {"host_band_gap_eV": 7.95, "stable_charges": [2, 1, 0, -1], "transition_levels": [{"charges": "+2/+1", "above_valence_band_eV": 0.99, "below_conduction_band_eV": 6.96}, {"charges": "+1/0", "above_valence_band_eV": 2.41, "below_conduction_band_eV": 5.55}, {"charges": "0/-1", "above_valence_band_eV": 3.11, "below_conduction_band_eV": 4.85}]}, "ground_state": {"method": "r²SCAN+rVV10", "program": "our DFT code", "energy_above_hull_meV_per_atom": 0, "magnetic_order": "none"}, "notes_on_the_results": {"notes": ["As the Fermi level rises through the gap, the defect's charge goes from +2 to +1, then 0, then −1. (+2/+1) lies 0.99 eV above the valence-band top and 6.96 eV below the conduction-band bottom. (+1/0) lies 2.41 eV above the valence-band top and 5.55 eV below the conduction-band bottom. (0/−1) lies 3.11 eV above the valence-band top and 4.85 eV below the conduction-band bottom.", "Counting from the valence-band top, the study from r²SCAN+rVV10's energies, in HSE06's gap of 6.4 eV, has (+2/+1) at 0.19 eV; (+1/0) at 1.43 eV; (0/−1) at 1.70 eV. That puts (+2/+1) 6.18 eV, (+1/0) 4.94 eV and (0/−1) 4.67 eV below HSE06's conduction-band bottom.", "At a charge of −1, it has 3 Ac at 2.40 to 2.45 Å and 6 Cl at 3.02 to 3.71 Å, where Cl had 3 Ac at 3.02 to 3.04 Å and 8 Cl at 3.50 Å (of which 2 Cl are now 3.85 Å away), and lies 0.7 Å off the site. At a charge of 0, with one unpaired electron and 90% of the atoms' spin on one O, it has 3 Ac at 2.65 to 2.70 Å and 5 Cl at 2.65 to 3.70 Å, where Cl had 3 Ac at 3.02 to 3.04 Å and 8 Cl at 3.50 Å (of which 3 Cl are now 3.72 to 3.84 Å away), and lies 0.8 Å off the site. At a charge of +1, it has 4 Cl at 1.68 to 3.56 Å and 2 Ac at 2.61 Å, where Cl had 3 Ac at 3.02 to 3.04 Å and 8 Cl at 3.50 Å (of which 1 Ac is now 4.28 Å away and 4 Cl are now 4.11 to 5.24 Å away), and lies 1.9 Å off the site. At a charge of +2, with one unpaired electron and 78% of the atoms' spin on one O, it has 4 Cl at 1.62 to 3.67 Å and 2 Ac at 2.88 to 2.93 Å, where Cl had 3 Ac at 3.02 to 3.04 Å and 8 Cl at 3.50 Å (of which 1 Ac is now 4.63 Å away and 4 Cl are now 4.59 to 5.85 Å away), and lies 2.5 Å off the site, and one Cl atom has moved 0.7 Å away from the defect's site.", "At a charge of +2, DD-RSH-CAM leaves a force of 1.6 eV/Å, net of any in the perfect cell, on an atom, so that state might gain up to some tenths of an eV by relaxing.", "At a charge of +2 it has moved so far that it is really an interstitial beside a vacancy. Only the nearest neighbours are listed, so longer bonds may be left out.", "In the study in r²SCAN, the last hole at a charge of +2 is bound hardly more deeply, if at all, than one that traps itself in the perfect crystal, which gains 0.78 eV with its self-interaction avoided. So it may belong or pass to the host, and that charge may not be stable.", "The remaining notes are on the crystal's structure and ground state.", "Learned potentials relaxed some other structures of this formula and put them higher, and DFT didn't calculate them, so one may still be lower."]}, "run_times": {"this_property": ["Our DFT code, r²SCAN DFPT permittivity and Born charges with their ground state (8 atoms, 45 k-points, 96-point k-mesh for the field's response in a reduced basis, 640-point k-mesh for the sum of the electric susceptibility): 3.4 min on 4 vCPUs (AMD EPYC).", "Our DFT code, RPA@r²SCAN dielectric matrix at one q-point with its ground state (8 atoms, 2 k-points, 954 empty bands, 150 eV screening cutoff): 24 s on 16 vCPUs (Intel Xeon).", "Our DFT code, DD-RSH-CAM single point (8 atoms, 36 k-points): 19 s on 16 vCPUs (AMD EPYC).", "Our DFT code, DD-RSH-CAM's screened stand-in single point with band energies (8 atoms, 36 k-points, bands at 1 k-point): 46 s on 16 vCPUs (Intel Xeon).", "Our DFT code, r²SCAN single point, 2 runs (8 atoms): 4 s (45 k-points) and 9 s (200 k-points) on 4 vCPUs (AMD EPYC).", "Our DFT code, r²SCAN single point with band energies, 3 runs (8 atoms): from 4 s (45 k-points, bands at 11 k-points) to 10 s (112 k-points, bands at 4 k-points) on 4 vCPUs (AMD EPYC), summing to 23 s.", "Our DFT code, HSE06 single point with band energies (8 atoms, 36 k-points, bands at 1 k-point): 40 s on 16 vCPUs (AMD EPYC).", "Our DFT code, r²SCAN DFPT Γ-point phonons, permittivity and Born charges with their ground state (8 atoms, 45 k-points, 96-point k-mesh for the field's response in a reduced basis, 640-point k-mesh for the sum of the electric susceptibility): 2.0 min on 16 vCPUs (AMD EPYC).", "pydefect, finite-size charge corrections, 18 runs: 2 to 3 s each on 4 vCPUs (Intel Xeon), summing to 41 s.", "Its runs, timed or not, include those on the perfect crystal, and the semilocal search for the defect's structures."]}}